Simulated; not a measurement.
{"formula": "K3SbS4", "space_group": "Cmc2_1", "property": "infrared spectrum", "method": {"name": "r²SCAN+rVV10, from the harmonic vibrations at Γ and the Born charges, with the response to a field in r²SCAN", "program": "dft", "known_error": "In our tests of r²SCAN on 200 measured infrared and Raman lines of 41 crystals, half of the frequencies were within 1.6% and nine in ten within 7%, soft ones worst, but no intensity was compared with a measurement."}, "notes": ["By symmetry, the optical modes are 10A2, seen in Raman spectra alone; and 13A1 + 9B1 + 13B2, seen in both Raman and infrared spectra.", "Only a few kinds of bond are examined in naming a mode's motion, so it may also stretch others.", "The lines are at their harmonic, transverse frequencies. Stability away from Γ wasn't calculated. Intensities are areas, averaged over directions and for a mole of the formula as it's written. A relative one has the largest as 100, and is null where symmetry forbids the line. Brackets give the direction of the field that is absorbed. Only the main shares of the kinetic energy are given.", "The values leave out spin–orbit coupling.", "The remaining notes are on the crystal's structure and ground state.", "The gap in r²SCAN+rVV10 is typically 20 to 30% too narrow, by our tests."], "caution": "Some of these results are doubtful; see the notes after them.", "structure": {"cell": {"a": 10.585, "b": 11.229, "c": 7.64}, "sites": [["K", "4a", 0, 0.2026, 0], ["K", "8b", 0.2235, 0.4698, 0.0091], ["Sb", "4a", 0, 0.2552, 0.5009], ["S", "4a", 0, 0.07, 0.356], ["S", "4a", 0, 0.4106, 0.294], ["S", "8b", 0.1808, 0.2707, 0.6776]], "relaxed_in": "r²SCAN+rVV10", "starting_structure": "a measured one from the Crystallography Open Database"}, "values": {"infrared_active_lines": 35, "strongest_line_cm-1": 198, "its_intensity_km_per_mol": 233, "total_intensity_km_per_mol": 1518, "highest_polar_longitudinal_frequency_cm-1": 388, "lines": [{"frequency_cm-1": 24, "symmetry": "A2", "relative_intensity": null, "raman_active": true, "kinetic_energy": "K 75%, S 21%"}, {"frequency_cm-1": 50, "symmetry": "A1 (∥ c)", "relative_intensity": 2, "raman_active": true, "kinetic_energy": "K 52%, S 27%, Sb 21%"}, {"frequency_cm-1": 54, "symmetry": "B1 (∥ a)", "relative_intensity": 0, "raman_active": true, "kinetic_energy": "K 80%, S 20%"}, {"frequency_cm-1": 59, "symmetry": "B2 (∥ b)", "relative_intensity": 0, "raman_active": true, "kinetic_energy": "Sb 46%, S 33%, K 21%", "motion": "shifts SbS₄ groups"}, {"frequency_cm-1": 62, "symmetry": "A2", "relative_intensity": null, "raman_active": true, "kinetic_energy": "Sb 44%, S 31%, K 25%", "motion": "shifts SbS₄ groups"}, {"frequency_cm-1": 64, "symmetry": "A1 (∥ c)", "relative_intensity": 2, "raman_active": true, "kinetic_energy": "K 47%, Sb 28%, S 26%"}, {"frequency_cm-1": 68, "symmetry": "B1 (∥ a)", "relative_intensity": 16, "raman_active": true, "kinetic_energy": "K 82%"}, {"frequency_cm-1": 86, "symmetry": "B1 (∥ a)", "relative_intensity": 0, "raman_active": true, "kinetic_energy": "K 59%, S 40%"}, {"frequency_cm-1": 87, "symmetry": "B2 (∥ b)", "relative_intensity": 12, "raman_active": true, "kinetic_energy": "K 71%, Sb 16%"}, {"frequency_cm-1": 88, "symmetry": "A2", "relative_intensity": null, "raman_active": true, "kinetic_energy": "K 58%, S 42%"}, {"frequency_cm-1": 89, "symmetry": "A1 (∥ c)", "relative_intensity": 10, "raman_active": true, "kinetic_energy": "K 79%"}, {"frequency_cm-1": 96, "symmetry": "B2 (∥ b)", "relative_intensity": 3, "raman_active": true, "kinetic_energy": "K 60%, S 36%"}, {"frequency_cm-1": 106, "symmetry": "A2", "relative_intensity": null, "raman_active": true, "kinetic_energy": "K 82%"}, {"frequency_cm-1": 117, "symmetry": "B2 (∥ b)", "relative_intensity": 1, "raman_active": true, "kinetic_energy": "K 87%"}, {"frequency_cm-1": 117, "symmetry": "A1 (∥ c)", "relative_intensity": 0, "raman_active": true, "kinetic_energy": "K 83%"}, {"frequency_cm-1": 134, "symmetry": "B1 (∥ a)", "relative_intensity": 3, "raman_active": true, "kinetic_energy": "K 46%, S 42%"}, {"frequency_cm-1": 134, "symmetry": "A1 (∥ c)", "relative_intensity": 7, "raman_active": true, "kinetic_energy": "K 46%, S 40%"}, {"frequency_cm-1": 135, "symmetry": "A2", "relative_intensity": null, "raman_active": true, "kinetic_energy": "S 82%, K 18%", "motion": "turns SbS₄ groups"}, {"frequency_cm-1": 140, "symmetry": "B2 (∥ b)", "relative_intensity": 4, "raman_active": true, "kinetic_energy": "K 65%, Sb 20%"}, {"frequency_cm-1": 144, "symmetry": "B1 (∥ a)", "relative_intensity": 0, "raman_active": true, "kinetic_energy": "S 52%, K 39%"}, {"frequency_cm-1": 148, "symmetry": "A1 (∥ c)", "relative_intensity": 0, "raman_active": true, "kinetic_energy": "S 51%, K 41%"}, {"frequency_cm-1": 151, "symmetry": "B1 (∥ a)", "relative_intensity": 0, "raman_active": true, "kinetic_energy": "S 59%, K 40%", "motion": "turns SbS₄ groups"}, {"frequency_cm-1": 152, "symmetry": "A2", "relative_intensity": null, "raman_active": true, "kinetic_energy": "K 87%"}, {"frequency_cm-1": 152, "symmetry": "B2 (∥ b)", "relative_intensity": 1, "raman_active": true, "kinetic_energy": "K 79%, S 15%"}, {"frequency_cm-1": 156, "symmetry": "A1 (∥ c)", "relative_intensity": 0, "raman_active": true, "kinetic_energy": "K 78%"}, {"frequency_cm-1": 156, "symmetry": "A2", "relative_intensity": null, "raman_active": true, "kinetic_energy": "S 61%, K 39%"}, {"frequency_cm-1": 160, "symmetry": "B2 (∥ b)", "relative_intensity": 1, "raman_active": true, "kinetic_energy": "S 52%, K 44%"}, {"frequency_cm-1": 180, "symmetry": "A1 (∥ c)", "relative_intensity": 3, "raman_active": true, "kinetic_energy": "S 94%", "motion": "bends SbS₄ groups"}, {"frequency_cm-1": 181, "symmetry": "B2 (∥ b)", "relative_intensity": 3, "raman_active": true, "kinetic_energy": "S 97%", "motion": "bends SbS₄ groups"}, {"frequency_cm-1": 182, "symmetry": "A2", "relative_intensity": null, "raman_active": true, "kinetic_energy": "S 93%", "motion": "bends SbS₄ groups"}, {"frequency_cm-1": 182, "symmetry": "B1 (∥ a)", "relative_intensity": 0, "raman_active": true, "kinetic_energy": "S 99%", "motion": "bends SbS₄ groups"}, {"frequency_cm-1": 198, "symmetry": "B1 (∥ a)", "relative_intensity": 100, "raman_active": true, "kinetic_energy": "S 70%, K 21%", "motion": "bends SbS₄ groups"}, {"frequency_cm-1": 199, "symmetry": "B2 (∥ b)", "relative_intensity": 90, "raman_active": true, "kinetic_energy": "S 71%, K 22%", "motion": "bends SbS₄ groups"}, {"frequency_cm-1": 199, "symmetry": "A1 (∥ c)", "relative_intensity": 92, "raman_active": true, "kinetic_energy": "S 72%, K 21%", "motion": "bends SbS₄ groups"}, {"frequency_cm-1": 200, "symmetry": "A2", "relative_intensity": null, "raman_active": true, "kinetic_energy": "S 85%", "motion": "bends SbS₄ groups"}, {"frequency_cm-1": 203, "symmetry": "A1 (∥ c)", "relative_intensity": 0, "raman_active": true, "kinetic_energy": "S 78%, K 16%", "motion": "bends SbS₄ groups"}, {"frequency_cm-1": 204, "symmetry": "B2 (∥ b)", "relative_intensity": 0, "raman_active": true, "kinetic_energy": "S 79%, K 16%", "motion": "bends SbS₄ groups"}, {"frequency_cm-1": 353, "symmetry": "B2 (∥ b)", "relative_intensity": 9, "raman_active": true, "kinetic_energy": "S 98%", "motion": "stretches Sb–S symmetrically"}, {"frequency_cm-1": 354, "symmetry": "A1 (∥ c)", "relative_intensity": 4, "raman_active": true, "kinetic_energy": "S 99%", "motion": "stretches Sb–S symmetrically"}, {"frequency_cm-1": 363, "symmetry": "B2 (∥ b)", "relative_intensity": 95, "raman_active": true, "kinetic_energy": "S 78%, Sb 22%", "motion": "stretches Sb–S antisymmetrically"}, {"frequency_cm-1": 365, "symmetry": "A1 (∥ c)", "relative_intensity": 91, "raman_active": true, "kinetic_energy": "S 77%, Sb 23%", "motion": "stretches Sb–S antisymmetrically"}, {"frequency_cm-1": 368, "symmetry": "B1 (∥ a)", "relative_intensity": 93, "raman_active": true, "kinetic_energy": "S 76%, Sb 24%", "motion": "stretches Sb–S antisymmetrically"}, {"frequency_cm-1": 371, "symmetry": "A1 (∥ c)", "relative_intensity": 5, "raman_active": true, "kinetic_energy": "S 73%, Sb 26%", "motion": "stretches Sb–S antisymmetrically"}, {"frequency_cm-1": 374, "symmetry": "B2 (∥ b)", "relative_intensity": 0, "raman_active": true, "kinetic_energy": "S 73%, Sb 26%", "motion": "stretches Sb–S antisymmetrically"}, {"frequency_cm-1": 377, "symmetry": "A2", "relative_intensity": null, "raman_active": true, "kinetic_energy": "S 73%, Sb 27%", "motion": "stretches Sb–S antisymmetrically"}]}, "measured": ["The measured highest Raman-active phonon that isn't an LO mode is about 390 cm⁻¹, by Raman scattering, on a milled, partly amorphous powder (Nakao et al., Electrochemistry, 2025).", "A measured frequency includes anharmonicity, which a harmonic one leaves out, and a mode that the measurement doesn't see can lie higher."], "ground_state": {"method": "r²SCAN+rVV10", "program": "dft", "energy_above_hull_meV_per_atom": 0, "magnetic_order": "none"}, "notes_on_the_results": {"notes": ["The second strongest line, at 363 cm⁻¹, is 95% as strong as the strongest, so a small error could make them change places.", "The Born charges, as means over directions and each element's atoms, are 1.17 for K, 2.90 for Sb and −1.61 for S. A line's dipole needn't follow from the mean Born charges, since their principal values run from −2.25 to −1.27 for S.", "The stiffness against its softest strain is too small, or too uncertain, to tell whether the structure is mechanically stable."]}, "run_times": {"this_property": ["r²SCAN+rVV10 finite-difference Γ-point phonons with their ground state (16 atoms, 32 k-points): 89 s on 16 vCPUs (AMD EPYC).", "r²SCAN DFPT permittivity and Born charges with their ground state (16 atoms, 32 k-points, further k-points of its own for the field's response): 96 s on 4 vCPUs (Intel Xeon Platinum 8488C).", "Together these used 30 vCPU-minutes."]}}